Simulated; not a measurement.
{"formula": "K2AgPbBr6", "space_group": "P2_1/c", "property": "electric field gradients and quadrupole couplings", "method": {"name": "r²SCAN+rVV10", "program": "dft", "known_error": "In our tests on 74 crystals, 83 quadrupole couplings of various elements lay typically 10% from the measured ones, and within 25% four times in five, though small ones can be far off."}, "notes": ["The gradients are for atoms at rest. Vzz is the tensor's principal value of largest size. A coupling is the size of eQVzz/h, for the isotope's tabulated quadrupole moment Q (Stone, IAEA, INDC(NDS)-0833, 2021). A site's number counts its element's sites in the structure's order.", "Spin–orbit coupling is left out, which can move the gradients at and beside Pb. In our tests it moved some heavy elements' by next to nothing, and Bi's in Bi₂Se₃ by over half.", "We haven't compared a gradient at Pb with measurement, so the known error doesn't cover it."], "caution": "Some of these results are doubtful; see the notes after them.", "values": {"sites": {"K": {"Vzz_1e21_V_per_m2": -0.6, "asymmetry": 0.06, "isotope": "39K", "quadrupole_coupling_size_MHz": 0.87, "highest_NQR_line_MHz": 0.435}, "Ag": {"Vzz_1e21_V_per_m2": -0.54, "asymmetry": 0.87}, "Pb": {"Vzz_1e21_V_per_m2": 2.88, "asymmetry": 0.35}, "Br1": {"Vzz_1e21_V_per_m2": 27.8, "asymmetry": 0.04, "Vzz_axis": "at 18° to its shortest bond (to Ag)", "isotope": "79Br", "quadrupole_coupling_size_MHz": 207, "highest_NQR_line_MHz": 104}, "Br2": {"Vzz_1e21_V_per_m2": 28.9, "asymmetry": 0.03, "Vzz_axis": "at 19° to its shortest bond (to Ag)", "isotope": "79Br", "quadrupole_coupling_size_MHz": 216, "highest_NQR_line_MHz": 108}, "Br3": {"Vzz_1e21_V_per_m2": 30.6, "asymmetry": 0.18, "Vzz_axis": "at 16° to its shortest bond (to Ag)", "isotope": "79Br", "quadrupole_coupling_size_MHz": 228, "highest_NQR_line_MHz": 115}}}, "structure": {"cell": {"a": 7.414, "b": 7.939, "c": 13.02, "beta": 124.08}, "sites": [["K", "4e", 0.2157, 0.0865, 0.7478], ["Ag", "2a", 0, 0, 0], ["Pb", "2d", 0.5, 0, 0.5], ["Br", "4e", 0.1314, 0.1996, 0.4495], ["Br", "4e", 0.2585, 0.6886, 0.4523], ["Br", "4e", 0.3427, 0.0182, 0.2416]], "relaxed_in": "r²SCAN+rVV10", "starting_structure": "a calculated one from the Alexandria database"}, "ground_state": {"method": "r²SCAN+rVV10", "program": "dft", "energy_above_hull_meV_per_atom": 24, "magnetic_order": "none"}, "notes_on_the_results": {"notes": ["By Löwdin's projections, Br1's p orbital along the axis of Vzz holds 1.66 electrons, and the two across it 1.93 each on average; Br2's p orbital along the axis of Vzz holds 1.66 electrons, and the two across it 1.93 each on average; Br3's p orbital along the axis of Vzz holds 1.64 electrons, and the two across it 1.93 each on average. These counts move charge from anions to cations, so they compare only between sites with like neighbours, and to about 0.03 electron. In our tests such counts followed large changes of a gradient, but not always those of about 10%.", "At K, Ag and Pb, a coarser mesh of k-points may change the gradient by up to a quarter, or by 0.04 × 10²¹ V/m² where it is small.", "Where the asymmetry is near 1, Vzz's sign and axis say little.", "The remaining notes are on the crystal's structure and ground state.", "In our runs, under 1% of the halogen-rich crystals that began from a measured structure were metals without moments. So the real crystal may distort, split its valences or take moments, and have a gap, though HSE06 seldom opened one in such a metal's own structure."]}, "run_times": {"this_property": ["r²SCAN+rVV10 single point with electric field gradients, 2 runs (20 atoms): 36 s (150 k-points) and 67 s (288 k-points) on 16 vCPUs (Intel Xeon).", "r²SCAN+rVV10 single point (20 atoms, 150 k-points): 52 s on 16 vCPUs (Intel Xeon).", "Together these used 41 vCPU-minutes."]}}